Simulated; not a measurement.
{"formula": "ScCuSi", "space_group": "P-62m", "property": "plasma frequency and Fermi velocity", "method": {"name": "r²SCAN", "program": "The DFT code and BoltzTraP2 26.3.1", "known_error": "In our tests on 28 metals, its plasma frequencies missed the measured ones by 13% in the median and were mostly too high, most of all in the magnets Fe and FeSn, at 1.7 and 2.6 times the measured."}, "notes": ["BoltzTraP2 interpolated the bands from 144 irreducible k-points. The sums over the Fermi surface are at 300 K, without spin–orbit coupling. The plasma frequency is Drude's, unscreened. All electrons are taken to have one mean free path λ, which isn't calculated. Correlations that make electrons heavier are left out."], "structure": {"cell": {"a": 6.381, "c": 3.935}, "sites": [["Sc", "3f", 0.431, 0, 0], ["Cu", "3g", 0.758, 0, 0.5], ["Si", "1a", 0, 0, 0], ["Si", "2d", "1/3", "2/3", 0.5]], "relaxed_in": "r²SCAN", "starting_structure": "a calculated one from the Materials Project"}, "values": {"plasma_frequency_eV": 2.15, "rms_fermi_velocity_1e5_m_per_s": 4.06, "resistivity_times_mean_free_path_1e-16_ohm_m2": 44.6, "lowest_plasma_frequency_eV": 1.78, "highest_plasma_frequency_eV": 2.74, "resistivity_times_mean_free_path_along_best_axis_1e-16_ohm_m2": 28.7, "resistivity_times_mean_free_path_along_worst_axis_1e-16_ohm_m2": 61.7}, "ground_state": {"method": "r²SCAN", "program": "dft", "energy_above_hull_meV_per_atom": 0, "magnetic_order": "none"}, "notes_on_the_results": {"notes": ["The plasma frequency is 1.78 eV in the ab plane and 2.74 along c, with a root mean square of 2.15.", "The resistivity times λ is 61.7 × 10⁻¹⁶ Ω m² in the ab plane and 28.7 along c, with a harmonic mean of 44.6."]}, "run_times": {"this_property": ["r²SCAN single point with band energies, 2 runs (9 atoms, 360 k-points): 20 s (bands at 70 k-points) and 28 s (bands at 144 k-points) on 4 vCPUs (AMD EPYC).", "r²SCAN single point with band energies (9 atoms, 360 k-points, bands at 320 k-points): 13 s on 16 vCPUs (AMD EPYC).", "BoltzTraP2, band interpolation and Boltzmann transport, 2 runs (9 atoms, 5 bands): 2 s (70 irreducible k-points) and 2 s (144 irreducible k-points) on 4 vCPUs (Intel Xeon).", "Together these used 6.9 vCPU-minutes."]}}